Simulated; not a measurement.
{"formula": "Cs2Hg3I8", "space_group": "Cm", "property": "relaxed structure and ground state", "method": {"name": "r²SCAN+D4", "program": "dft", "in_general": "The crystal is relaxed with density functional theory in a plane-wave PAW code, using r²SCAN+D4, with spin. That is r²SCAN, a meta-GGA functional, with the D4 correction for dispersion forces. DFT starts from a learned potential's guess (PET-MAD or PET-OMat) where that lies near the starting structure, and from the starting structure too where the guess goes far. A few collinear magnetic orders are tried wherever a moment survives, and the relaxation keeps the starting symmetry unless such an order lowers it. All this is at 0 K, for perfectly ordered crystals, without zero-point energy, spin–orbit coupling or a Hubbard U. D4 adds an attraction between pairs of atoms, whose strength goes by their elements, their numbers of neighbours and their estimated charges, and a term for triples. For many elements the pairs' strength can change abruptly with the number of neighbours, which put steps of up to 40 meV per atom in the energies of their measured crystals as we scaled the cells. Such steps turned up with Be, Na, Mg, K, Ca, Cr, Mn, Fe, Co, Ni, Rb, Sr, Tc, Ru, Pd, In, Sn, Cs, Ba, Eu, Re, Os, Tl and Pb, though seldom with some of them. Smaller ones, of up to about 7 meV per atom, also turned up with some of the other elements, most often Mo and W.", "caveats": ["Spin–orbit coupling, which is left out, may narrow this gap. In our tests on 207 iodides, pooled over methods from PBE and r²SCAN to hybrids and G₀W₀, it took 0.2 eV off the gap in the median, and up to 0.5."]}, "notes": ["The dispersion term of r²SCAN+D4 can change abruptly with an atom's number of neighbours. As we scaled measured crystals' cells, this put steps of up to 5 meV per atom in the energies of some with Cs. We didn't check this crystal or its elements' references for such a step. One could make its cell and energy wrong."], "structure": {"cell": {"a": 7.437, "b": 22.11, "c": 7.789, "beta": 109.92}, "sites": [["Cs", "4b", 0, 0.1321, 0], ["Hg", "2a", 0.211, 0, 0.5389], ["Hg", "4b", 0.3663, 0.1928, 0.6339], ["I", "2a", 0.3028, 0, 0.908], ["I", "2a", 0.8681, 0, 0.2631], ["I", "4b", 0.0063, 0.3076, 1.0078], ["I", "4b", 0.452, 0.307, 0.4945], ["I", "4b", 0.4609, 0.0947, 0.4545]], "relaxed_in": "r²SCAN+D4", "starting_structure": "a calculated one from the Materials Project", "before_relaxation": {"space_group": "Cm", "cell": {"a": 7.494, "b": 22.362, "c": 7.89, "beta": 109.2}, "sites": [["Cs", "4b", 0, 0.1328, 0], ["Hg", "2a", 0.2146, 0, 0.5385], ["Hg", "4b", 0.3611, 0.1924, 0.6295], ["I", "2a", 0.3013, 0, 0.9017], ["I", "2a", 0.8767, 0, 0.2675], ["I", "4b", 0.0023, 0.3075, 0.9974], ["I", "4b", 0.451, 0.306, 0.4931], ["I", "4b", 0.4538, 0.0957, 0.4472]]}}, "values": {"volume_Å3_per_atom": 46.31, "density_g_per_cm3": 5.19, "formation_energy_eV_per_atom": -0.814, "band_gap_eV": 2.09, "least_direct_gap_eV": 2.09, "magnetic_order": "none"}, "notes_on_the_results": {"notes": ["Relaxed Cs₂Hg₃I₈: space group Cm, 13 atoms in the primitive cell, 46.31 Å³ per atom, 5.19 g/cm³", "Neighbours: Cs has 8 I at 3.88 to 4.21 Å [1 more I at 4.82 Å]. Hg1 has 4 I (2 at 2.72 and 2 at 3.02 Å) [HgI₄, with angles of 88, 106, 108 and 132°]. Hg2 has 4 I (1 at 2.74, 1 at 2.80 and 2 at 2.90 Å) [HgI₄ tetrahedron, angles 102 to 117°]. I1 and I2 have 1 Hg at 2.72 Å and 2 Cs at 3.88 to 3.90 Å. I3 has 1 Hg at 2.74 Å and 3 Cs (1 at 3.88, 1 at 3.93 and 1 at 3.97 Å). I4 has 2 Hg at 2.90 Å (102° apart) and 2 Cs at 4.06 and 4.21 Å. I5 has 2 Hg at 2.80 and 3.02 Å (99° apart) and 1 Cs at 4.09 Å.", "Formation energy: −0.814 eV per atom, from bcc Cs (space group Im-3m), solid Hg (space group R-3m) and solid I₂ (space group Cmce).", "Magnetism: no moments survive from a start with parallel spins.", "Band gap (r²SCAN+D4): 2.09 eV, direct, at Γ. Spin–orbit coupling, which is left out, may narrow this gap. In our tests on 207 iodides, pooled over methods from PBE and r²SCAN to hybrids and G₀W₀, it took 0.2 eV off the gap in the median, and up to 0.5."]}, "run_times": {"this_calculation": ["r²SCAN+D4 single point (13 atoms, 15 k-points, spin-polarised): 39 s on 4 vCPUs (AMD EPYC).", "r²SCAN+D4 relaxation, 2 runs (13 atoms): 16 s (15 k-points, 7 steps) and 18 s (75 k-points, 2 steps) on 16 vCPUs (AMD EPYC).", "r²SCAN+D4 single point with band energies (13 atoms, 15 k-points, bands at 53 k-points): 21 s on 16 vCPUs (AMD EPYC).", "r²SCAN+D4 single point with band energies (13 atoms, 15 k-points, bands at 5 k-points): 22 s on 4 vCPUs (AMD EPYC).", "Together these used 19 vCPU-minutes."]}}